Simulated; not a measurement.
{"formula": "Al8SbAs7", "space_group": "F-43m", "property": "a dopant's or impurity's charge states, levels and formation energy", "of": {"defect": "Sr on Al's site", "site": ["Al", "16e", 0.6246, 0.6246, 0.6246]}, "series": ["Guests on Al's site in Al8SbAs7 (F-43m)", "Sr on Al's site in different crystals"], "results": {"r²SCAN": {"method": {"name": "r²SCAN supercell at one k-point, searched from several starting structures in PBEsol, corrected for its size, and set against HSE06's band edges, with the energies of the states that are stable or nearly so from a larger supercell of 128 atoms at four k-points", "program": "VASP 6.6.1 for the supercells and the alignment of the band edges, and our DFT code for the host's permittivities, gap in HSE06 and competing phases, with our own scripts for the search, the relaxations and the size correction", "known_error": "As it's run here, 23 levels of single acceptors were 0.20 eV from measured ones on average, or 48% of their mean depth, and mostly too deep. It gave no value for 1 more, which may be the harder ones. The tests of the method as it's run here weren't blind: the calculation, and our rules for which values count, were refined after results on those cases had been seen, though nothing was fitted to them. With earlier builds and no larger supercell, a blind test missed our pass mark on 15 acceptors, whose depths were 0.20 eV from measured ones on average (75% of the mean depth), and mostly too large. Localised holes have come out as much as 0.8 eV too deep, which for Zn in Ga₂O₃ was 108% of the measured depth. Formation energies were checked only for 8 interstitial 3d metals in Si, and were 0.43 eV (16%) from measured ones on average, and mostly too low.", "formation_energies": "They are VASP's, all raised by 0.02 eV, which is our DFT code's difference from it on single points at a charge of −1, each with its own elements. That is because VASP's PAW files here are lighter."}, "values": {"host_band_gap_in_HSE06_eV": 1.65, "stable_charges": [0, -1], "further_charges_may_be_stable": true, "transition_levels": [{"charges": "0/-1", "rests_on": "the carrier's orbital in the distorted cell without it, which avoids self-interaction", "above_valence_band_eV": 0.48, "below_conduction_band_eV": 1.17}], "formation_energy_with_fermi_level_at_valence_band_top_eV": {"0": 2.9, "-1": 3.38}, "formation_energy_with_fermi_level_in_mid_gap_eV": 2.56, "growth_for_these_energies": {"favours_the_defect": "most", "chemical_potentials_from_elements_at_0_K_eV": {"Sr": -2.28, "Al": -0.48}, "in_equilibrium_with": ["the phases into which the crystal would decompose, in its place", "solid AlSb from the Materials Project", "solid Sr₂Sb₃ from the Materials Project", "solid Sr₅Al₂Sb₆ from the Materials Project"]}, "unpaired_electrons": {"0": 1, "-1": 0}}, "bader_charges": {"method": "Bader's partition of r²SCAN's density in our DFT code, on VASP's structures and spins, in units of e. They are usually much smaller than formal charges.", "by_the_cell's_charge": {"−1": {"guest": 1.41, "atom_that_it_replaces": 2.09, "nearest_neighbours": [{"element": "As", "count": 4, "mean_charge": -2.1, "in_the_perfect_crystal": -2.09}]}}}, "second_code": {"method": "Our DFT code repeated the stable states in r²SCAN as single points on VASP's structures and spins, with its own PAW files and its own energies of the elements. It then searched each for a lower electronic state, with the spin free and the atoms held. The structures, the band edges, any change in a larger supercell and any hydrogen-like estimate are taken from the first calculation, so those aren't checked. For a localised carrier only the closed shell at its structure was repeated, since its energy is taken from that.", "levels_above_valence_band": {"(0/−1)": {"VASP_eV": 0.48, "dft_eV": 0.48, "difference_as_percent_of_the_gap": 0.2}}, "formation_energy_from_the_elements_in_mid_gap": {"VASP_eV": 0.74, "dft_eV": 0.76, "difference_as_percent": 2.6}, "search_by_charge": {"−1": "It found no state more than 0.05 eV lower."}}}, "HSE06": {"method": {"name": "HSE06 supercell at one k-point, with the atoms relaxed from where r²SCAN left them after a search in PBEsol, and corrected for its size, with r²SCAN's changes of energy in a larger supercell of 128 atoms at four k-points", "program": "Our DFT code, after the semilocal runs in VASP 6.6.1, with our own scripts for the search, the relaxations and the size correction", "known_error": "As it's run here, 22 levels of single acceptors were 0.12 eV from measured ones on average, or 29% of their mean depth. It gave no value for 2 more, which may be the harder ones. The tests of the method as it's run here weren't blind: the calculation, and our rules for which values count, were refined after results on those cases had been seen, though nothing was fitted to them. It usually binds a localised hole less deeply than the study in r²SCAN does."}, "values": {"host_band_gap_eV": 1.66, "stable_charges": [0, -1], "further_charges_may_be_stable": true, "transition_levels": [{"charges": "0/-1", "above_valence_band_eV": 0.36, "below_conduction_band_eV": 1.31, "doubt": "Its hole may be widely spread, which in so small a cell makes it too deep"}]}}, "DD-RSH-CAM": {"method": {"name": "DD-RSH-CAM supercell at one k-point, with the atoms relaxed from where r²SCAN left them after a search in PBEsol, and corrected for its size, with r²SCAN's changes of energy in a larger supercell of 128 atoms at four k-points", "program": "Our DFT code, after the semilocal runs in VASP 6.6.1, with our own scripts for the search, the relaxations and the size correction", "known_error": "As it's run here, 20 levels of single acceptors were 0.53 eV from measured ones on average, or 122% of their mean depth, and mostly too deep. We count that as a miss. It gave no value for 4 more, which may be the harder ones. The tests of the method as it's run here weren't blind: the calculation, and our rules for which values count, were refined after results on those cases had been seen, though nothing was fitted to them. Localised holes have come out over 1 eV too deep, which for Li in MgO is over 150% of the measured depth."}, "values": {"host_band_gap_eV": 1.78, "stable_charges": [0, -1], "further_charges_may_be_stable": true, "transition_levels": [{"charges": "0/-1", "above_valence_band_eV": 0.47, "below_conduction_band_eV": 1.32, "doubt": "One of its states may have a widely spread carrier, so it is less sure"}]}}}, "formation_energy_from_the_elements_in_mid_gap": {"about": "The guest comes from its element at 0 K, and any atom that it replaces returns to its own, so no compound limits their chemical potentials. The Fermi level is in the middle of HSE06's gap, and each method has its own lowest charge there. The elements have r²SCAN's structures and magnetic orders in each method, but for weak moments and moves worth under 0.05 eV, and any change that r²SCAN found in a larger supercell is added in each. Unless it's noted otherwise, the r²SCAN and rev-vdW-DF2 values are VASP's, shifted by our DFT code's difference from it on single points in r²SCAN. The HSE06 value comes from the same code and supercells as its levels, with no dispersion forces. The rev-vdW-DF2 value comes from single points in VASP on r²SCAN's structures and spins, at each charge within 0.5 eV of the lowest in r²SCAN. HSE06's and rev-vdW-DF2's formation energies haven't been checked against measurements.", "r²SCAN": {"program": "VASP, shifted towards our DFT code", "charge": -1, "energy_eV": 0.76}, "HSE06": {"program": "our DFT code", "charge": -1, "energy_eV": 0.88, "by_charge_with_fermi_level_at_valence_band_top_eV": {"0": 1.36, "−1": 1.72}}, "rev-vdW-DF2": {"program": "VASP, shifted towards our DFT code", "charge": -1, "energy_eV": 0.97}, "agreement": {"on_the_sign": "they agree", "spread_as_percent_of_the_mean_size": 24}}, "explaining_quantities": {"about": "These are for the first supercell, and the charges that came out stable, except those whose energy is only an estimate. Each functional relaxes from the last one's structure, and stops once it's predicted to gain under 8 meV more (16 in r²SCAN, after its first step), so distances may be a few hundredths of an Å off its own minimum, or still the last one's. One k-point can split bonds that should be equal, by as much as 6% for a soft centre in a narrow gap, and so a splitting of that size doesn't show a real distortion. A guest's move off its site may be false too. Orbitals are Kohn–Sham ones at the supercell's one k-point, which misses the band edges, and count from that functional's own valence-band top with no correction for the cell's charge, so they aren't transition levels. The nearest atoms needn't all be bonded.", "host_band_edges_on_r²SCAN's_structure_with_the_mean_potentials_aligned": {"r²SCAN": {"valence_band_top_eV": 0.0, "conduction_band_bottom_eV": 1.37}, "HSE06": {"conduction_band_bottom_eV": 1.4}}, "host_static_permittivity_in_r²SCAN_principal_values": [10.5, 10.5, 10.5], "r²SCAN": {"moments_and_shares": "within VASP's atomic spheres", "nearest_atoms_of_the_replaced_atom_Å": {"As": [2.48, 2.48, 2.48, 2.49]}, "by_charge": {"0": {"nearest_atoms_Å": {"As": [2.88, 2.88, 2.89, 2.95]}, "guest_off_its_site_Å": 0.49, "largest_move_of_a_host_atom_Å": 0.82, "percent_of_the_trapped_carrier_on_the_guest": 10}, "-1": {"no_atom_moved_in_this_functional": true, "nearest_atoms_Å": {"As": [2.85, 2.85, 2.85, 2.89]}, "guest_off_its_site_Å": 0.07, "largest_move_of_a_host_atom_Å": 0.4, "the_cell's_moment_μB": 0, "highest_filled_orbital": {"eV": -0.01, "percent_on_the_guest": 8}, "lowest_empty_orbital": {"eV": 1.8, "percent_on_the_guest": 2}}}}, "HSE06": {"moments_and_shares": "Hirshfeld's and Voronoi's, in our DFT code", "nearest_atoms_of_the_replaced_atom_Å": {"As": [2.48, 2.49, 2.49, 2.49]}, "by_charge": {"0": {"nearest_atoms_Å": {"As": [2.86, 2.89, 2.9, 2.95]}, "guest_off_its_site_Å": 0.5, "largest_move_of_a_host_atom_Å": 0.84, "the_cell's_moment_μB": 1, "moment_on_the_guest_μB": 0.08, "highest_filled_orbital": {"eV": -0.12, "percent_on_the_guest": 3}, "lowest_empty_orbital": {"eV": 0.54, "percent_on_the_guest": 7}}, "-1": {"nearest_atoms_Å": {"As": [2.87, 2.87, 2.87, 2.9]}, "guest_off_its_site_Å": 0.06, "largest_move_of_a_host_atom_Å": 0.41, "the_cell's_moment_μB": 0, "highest_filled_orbital": {"eV": -0.04, "percent_on_the_guest": 5}, "lowest_empty_orbital": {"eV": 2.1, "percent_on_the_guest": 1}}}}, "DD-RSH-CAM": {"moments_and_shares": "Hirshfeld's and Voronoi's, in our DFT code", "nearest_atoms_of_the_replaced_atom_Å": {"As": [2.48, 2.49, 2.49, 2.49]}, "by_charge": {"0": {"nearest_atoms_Å": {"As": [2.87, 2.87, 2.93, 3.0]}, "guest_off_its_site_Å": 0.68, "largest_move_of_a_host_atom_Å": 0.7, "the_cell's_moment_μB": 1, "moment_on_the_guest_μB": 0.07, "highest_filled_orbital": {"eV": -0.06, "percent_on_the_guest": 4}, "lowest_empty_orbital": {"eV": 0.77, "percent_on_the_guest": 6}}, "-1": {"nearest_atoms_Å": {"As": [2.87, 2.87, 2.87, 2.9]}, "guest_off_its_site_Å": 0.07, "largest_move_of_a_host_atom_Å": 0.41, "the_cell's_moment_μB": 0, "highest_filled_orbital": {"eV": -0.05, "percent_on_the_guest": 5}, "lowest_empty_orbital": {"eV": 2.22, "percent_on_the_guest": 1}}}}}, "structure": {"host": {"relaxed_in": "r²SCAN", "relaxed_by": "our DFT code", "cell": {"a": 11.485}, "sites": [["Al", "16e", 0.13, 0.13, 0.13], ["Al", "16e", 0.6246, 0.6246, 0.6246], ["Sb", "4a", 0, 0, 0], ["As", "4b", 0.5, 0.5, 0.5], ["As", "24g", 0.5005, 0.25, 0.25]], "starting_structure": "an ordered model of a disordered alloy, made by putting other elements into a structure from the Materials Project or the Crystallography Open Database and relaxing it with the learned potential PET-OMat"}, "defect_in_r²SCAN": {"supercell_vectors_Å": [[0.0, 11.485, 0.0], [-11.485, 0.0, 0.0], [0.0, 0.0, 11.485]], "the_16_nearest_atoms_from_the_guest_by_charge_Å": {"0": [["As", -1.73, 1.96, 1.2], ["As", 1.85, -1.62, 1.49], ["As", -1.66, -1.28, -1.99], ["As", 1.42, 1.78, -1.88], ["Al", -0.02, -2.8, 2.54], ["Al", 2.93, 0.31, 2.59], ["Al", -3.07, 0.4, 2.44], ["Al", -2.98, -2.61, -0.46], ["Al", 2.85, -2.78, -0.4], ["Al", -0.12, 3.22, 2.51], ["Al", -0.12, -2.6, -3.31], ["Al", 2.8, 3.17, -0.45], ["Sb", -1.5, -1.13, 3.87], ["Al", 2.73, 0.39, -3.33], ["As", -1.51, -4.02, 1.02], ["Al", -3.08, 3.16, -0.36]], "-1": [["As", -1.6, 1.71, 1.62], ["As", -1.61, -1.62, -1.71], ["As", 1.72, -1.61, 1.61], ["As", 1.68, 1.67, -1.66], ["Al", -2.87, -2.88, -0.08], ["Al", -2.94, 0.13, 2.83], ["Al", 0.15, -2.95, 2.82], ["Al", -2.86, 0.01, -2.96], ["Al", 0.02, -2.88, -2.96], ["Al", -2.94, 2.91, 0.05], ["Al", 0.02, 2.97, 2.89], ["Al", 2.98, 0.01, 2.88], ["Al", 2.92, -2.95, 0.05], ["Al", 0.14, 2.89, -3.02], ["Al", 2.96, 2.95, -0.07], ["Al", 2.9, 0.12, -3.01]]}}}, "notes": {"on all the methods": ["Charges from +1 to −1 were calculated, in a supercell of 64 atoms whose images lie 11.5 Å apart. There, at one mean-value k-point, away from Γ, VASP relaxed 56 defect structures with PBEsol, and then, with r²SCAN, the best at each charge that the defect held. A relaxation stops, often at its first step in the second functional, once it is predicted to gain under 4 meV more in the first or 8 meV in the second (16 after its first step), and that gain is counted. One that runs out of steps may have up to 50 meV left. The size correction (after Kumagai and Oba) uses a static permittivity of 10.5. Of the structures in PBEsol, 28 began from random distortions on the reported site, at charges of +1, 0 and −1. Where PBEsol left other forms near the best there, the lowest few were relaxed in r²SCAN too. Last, five in PBEsol began from the best structure of a nearby charge. That stage found no clearly lower state that is counted. Since the first supercell's size can decide between close structures, one more of them, at a charge of −1, was relaxed in r²SCAN in a larger one too. No clearly lower state came of that. Each of two sites of Al had its own search through the charges. The numbers here are for the site Al2, on which the defect costs least in r²SCAN, to within 0.05 eV, at a charge of 0.", "The levels on the other site are only for information, and are from r²SCAN's energies in the first supercell, counted from HSE06's valence-band top. On Al1 it costs 0.71 eV more in mid-gap, and has (+1/0) at 0.58 eV; (0/−1) at 0.74 eV.", "Only the nearest neighbours are listed, so longer bonds may be left out.", "An element's sites are numbered in the order in which the structure lists them.", "Every value leaves out spin–orbit coupling, which in r²SCAN narrows the host's gap by 0.13 eV (9%).", "The host was relaxed with its symmetry kept. On a coarser k-mesh that both codes took, VASP's gap with the supercell's PAW files differs from our DFT code's in HSE06 by +0.020 eV (+1.2%), and in DD-RSH-CAM by +0.085 eV (+4.8%). The conduction-band bottom is set by our DFT code's gap, so depths below it from VASP's cells would change by as much against VASP's own.", "DD-RSH-CAM's share of exact exchange comes from the electronic permittivity in r²SCAN, and wasn't made self-consistent. Fitted to the screening in the random-phase approximation on r²SCAN's bands, its inverse range is 1.18 Å⁻¹.", "The search can still miss a lower structure. In 91 settled defects of a random sample, twelve further random starting structures at each charge that they held lowered the least energy at some Fermi level by over 0.1 eV in 11, in r²SCAN's first supercell. The median of those falls was 0.4 eV (17% of the gap), and the largest 1.9 eV. Counting unstable charges too, 27 of 424 states fell by over 0.1 eV. This record's values include no such further random structures.", "To scale any error here, 0.1 eV is 6% of this crystal's gap in HSE06. The tests and other runs of ours that the methods' notes cite mostly used earlier builds of the programs."], "on r²SCAN": ["Aligned by the mean electrostatic potential, HSE06's valence-band top lies 0.25 eV below r²SCAN's, and its conduction-band bottom 0.03 eV above r²SCAN's, whose gap is 1.37 eV with the supercell's settings. Unless it is said below, a deep level stays put while those edges move, so its depth changes by that edge's shift.", "With r²SCAN, VASP also relaxed the states that are stable or nearly so in a larger supercell, of 128 atoms whose images lie 16.2 Å apart, and corrected them likewise. That changed their energies by +0.05 eV at 0, +0.06 eV at 0 with the hole trapped and +0.07 eV at −1. In that cell they and the perfect crystal were last relaxed with four k-points in place of one, which by itself changed their energies by up to 0.02 eV, except that a state with a trapped or a widely spread carrier kept one, and takes that change from a state without it. The results include those changes, while the structures and the relaxation that follows a capture are the first cell's. Any other charge takes the change of the nearest one that was repeated without a trapped carrier. Counting from the valence-band top, the first cell alone gave (0/−1) at 0.47 eV.", "At the level (0/−1) the hole is localised on a single As (one with 3 Al and 1 Sr neighbours), though it is at the point of spreading. Its energy is taken from the orbital that it empties, in the distorted cell with that orbital filled, since r²SCAN would spread it out, and moves with the valence-band top from r²SCAN to HSE06. It isn't known whether the defect can turn positive, since no starting structure put a second hole into the first one's distortion.", "At a charge of −1, it has 4 As at 2.85 to 2.89 Å, where Al had 4 As at 2.48 Å. At a charge of 0 the defect has the localised hole. 43% of its orbital is on one As, with 10% on one Sr and 13% in all on two more As, up to 5.1 Å away. The first As's 3 bonds to Al, of 2.39 to 2.41 Å, lengthen by 0.05 Å, and its bond to Sr, of 2.85 Å, lengthens by 0.03 Å. The As moves 0.30 Å relative to those neighbours.", "These energies put the crystal 20 meV per atom above its competing phases of other formulas, which is within the functional's error, so it is taken as level with them, which narrows the chemical potentials' range or fixes them.", "The following capture's numbers are only for information, and aren't settled, since the carrier is loosely trapped, and in an earlier test in GaN such a one's emission came out 0.8 eV too low, or 23% of its gap. At a charge of 0 the defect can capture an electron from the conduction-band bottom, which frees 1.17 eV. The atoms then move, by 6.3 amu^½ Å in mass-weighted distance, and give 0.21 eV to phonons, so the emission peaks at 0.96 eV. Of that relaxation, 0.02 eV is the correction for the cell's size, mostly for the ions' polarisation beyond it. The motion and its forces are only those within the cell. By the forces that set off that motion, the phonons' mean energy is 27 meV, and so the Huang–Rhys factor is 7.6. That makes the band 0.18 eV wide at half its height in the cold, and 0.25 eV at 300 K. The two states' parabolas cross 1.1 eV up, which is the classical barrier to capture without light. Any error in HSE06's gap passes into these energies.", "The supercell's shape and volume were held, and the strain around this Sr reaches its images, so the formation energies may be too high or too low.", "In GaN, two holes that spread as far over their neighbours as this one still came out about 0.2 eV too deep, or 6% of its gap, in the larger supercell.", "The chemical potentials rest on energies at 0 K in r²SCAN, by our DFT code, of the elements, the host and any competing phases, each relaxed within its symmetry and searched for lower magnetic states in small cells. Those phases were picked from lists of known and predicted crystals by earlier calculations and learned potentials' estimates, so one may have been missed. Unmeasured cells that seem to be only the host with a little of the guest weren't counted."], "on HSE06": ["Our DFT code then relaxed the perfect cell and four of the defect's structures in HSE06, on the same lattice. The perfect cell's atoms moved by up to 0.01 Å, which gained 0.00 eV, and the defect's structures were given the same moves beforehand. The valence-band top and the gap of 1.66 eV are HSE06's by our DFT code for the crystal's own cell, whose atoms were relaxed likewise, but on a k-mesh and with its symmetry kept. That widened the gap by 0.01 eV.", "A carrier is widely spread in the hybrid. In so small a cell such a hole's exchange with itself and the size correction tend to make its level too deep, and it may really be shallow.", "At each structure's end our DFT code searched for a lower electronic state, with the net spin free. The atoms were held in that search, so it can miss a state that is lower only once they have moved. For the states that count it found none more than 0.03 eV lower.", "With r²SCAN, VASP also relaxed the states that are stable or nearly so in a larger supercell, of 128 atoms whose images lie 16.2 Å apart, and corrected them likewise. That changed their energies by +0.06 eV at 0 and +0.07 eV at −1. In that cell they and the perfect crystal were last relaxed with four k-points in place of one, which by itself changed their energies by up to 0.02 eV, except that a state with a trapped or a widely spread carrier kept one, and takes that change from a state without it. HSE06 wasn't run in that cell, and its energies at those charges are given the same changes. Any other charge takes the change of the nearest one that was repeated without a trapped carrier. Where its own hole is spread and not trapped, that state takes the change of the one without it.", "As the Fermi level rises through the gap, the defect's charge goes from 0 to −1. (0/−1) lies 0.36 eV above the valence-band top and 1.31 eV below the conduction-band bottom. No positive state was found to be stable in the gap (but no starting structure put a second hole into the first one's distortion).", "Counting from the valence-band top, the study from r²SCAN's energies, in HSE06's gap of 1.65 eV on r²SCAN's structure, has (0/−1) at 0.48 eV. That study's energy at a charge of 0 isn't plain r²SCAN's, whose self-interaction tends to spread a carrier. The trapped hole's energy is taken from its orbital, as calculated in the same structure without that carrier.", "At a charge of −1, it has 4 As at 2.87 to 2.90 Å, where Al had 4 As at 2.49 Å. At a charge of 0, with one unpaired electron and 41% of the atoms' spin on one As, it has 4 As at 2.86 to 2.95 Å, where Al had 4 As at 2.49 Å, and lies 0.5 Å off the site, and one As atom has moved 0.8 Å away from the defect's site.", "The defect's own relaxation in HSE06 gained 0.01 eV at 0 and 0.01 eV at −1. At a charge of 0 a carrier has a wide orbital, which in so small a cell gains up to 0.09 eV too much by exchange with itself, so it may be bound that much less. With self-interaction taken out, the study in r²SCAN traps a hole 0.48 eV from the valence-band top, at a charge of 0. Methods can differ by half an eV or more on such a carrier, even on one structure.", "The following capture's numbers are only for information, and aren't settled, since a carrier has a wide orbital, which so small a cell confines. At a charge of 0 the defect can capture an electron from the conduction-band bottom, which frees 1.31 eV. The atoms then move, by 6.5 amu^½ Å in mass-weighted distance, and give 0.22 eV to phonons, so the emission peaks at 1.08 eV. By the forces that set off that motion, the phonons' mean energy is 28 meV, and so the Huang–Rhys factor is 7.9. That makes the band 0.19 eV wide at half its height in the cold, and 0.27 eV at 300 K. The two states' parabolas cross 1.3 eV up, which is the classical barrier to capture without light. Any error in HSE06's gap passes into these energies.", "These further numbers aren't settled. A state at a charge of +1 isn't counted, since a carrier is held only weakly or loosely, and a distortion that wasn't calculated might trap it. If it is counted, then by HSE06's own states, at +1, 0 and −1, (+1/0) lies 0.06 eV above the valence-band top. The energy of so spread a hole depends on the cell. At its one k-point, the perfect crystal's highest filled level lies 0.19 eV below the valence-band top, and the hole gains up to 0.09 eV by exchange with itself.", "The search can miss holes that are trapped on separate anions, and the hybrid was given a further start for them only where its notes say so, on one choice of atoms. So a state with several holes may lie lower than any here, by some tenths of an eV or more, which would move or add levels on the valence band's side."], "on DD-RSH-CAM": ["Our DFT code then relaxed the perfect cell and four of the defect's structures in DD-RSH-CAM, on the same lattice. The perfect cell's atoms moved by up to 0.01 Å, which gained 0.00 eV, and the defect's structures were given the same moves beforehand. The valence-band top and the gap of 1.78 eV are DD-RSH-CAM's by our DFT code for the crystal's own cell, whose atoms were relaxed likewise, but on a k-mesh and with its symmetry kept. That hardly changed the gap. DD-RSH-CAM's share of exact exchange falls from 100% at short range to 12% at long range, which is the inverse of the crystal's electronic permittivity, and is half way between at 0.4 Å.", "At each structure's end our DFT code searched for a lower electronic state, with the net spin free. The atoms were held in that search, so it can miss a state that is lower only once they have moved. For the states that count it found none more than 0.03 eV lower.", "With r²SCAN, VASP also relaxed the states that are stable or nearly so in a larger supercell, of 128 atoms whose images lie 16.2 Å apart, and corrected them likewise. That changed their energies by +0.06 eV at 0 and +0.07 eV at −1. In that cell they and the perfect crystal were last relaxed with four k-points in place of one, which by itself changed their energies by up to 0.02 eV, except that a state with a trapped or a widely spread carrier kept one, and takes that change from a state without it. DD-RSH-CAM wasn't run in that cell, and its energies at those charges are given the same changes. Any other charge takes the change of the nearest one that was repeated without a trapped carrier. Where its own hole is spread and not trapped, that state takes the change of the one without it.", "As the Fermi level rises through the gap, the defect's charge goes from 0 to −1. (0/−1) lies 0.47 eV above the valence-band top and 1.32 eV below the conduction-band bottom. No positive state was found to be stable in the gap (but no starting structure put a second hole into the first one's distortion).", "Counting from the valence-band top, the study from r²SCAN's energies, in HSE06's gap of 1.7 eV, has (0/−1) at 0.48 eV. That puts (0/−1) 1.17 eV below HSE06's conduction-band bottom. That study's energy at a charge of 0 isn't plain r²SCAN's, whose self-interaction tends to spread a carrier. The trapped hole's energy is taken from its orbital, as calculated in the same structure without that carrier.", "At a charge of −1, it has 4 As at 2.87 to 2.90 Å, where Al had 4 As at 2.48 Å. At a charge of 0, with one unpaired electron and 49% of the atoms' spin on two As, it has 4 As at 2.87 to 3.00 Å, where Al had 4 As at 2.48 Å, and lies 0.7 Å off the site.", "The defect's own relaxation in DD-RSH-CAM gained 0.02 eV at 0 and 0.00 eV at −1. At a charge of 0 a carrier has a wide orbital, which in so small a cell gains up to 0.19 eV too much by exchange with itself, so it may be bound that much less. With self-interaction taken out, the study in r²SCAN traps a hole 0.48 eV from the valence-band top, at a charge of 0. Methods can differ by half an eV or more on such a carrier, even on one structure.", "The following capture's numbers are only for information, and aren't settled, since a carrier has a wide orbital, which so small a cell confines. At a charge of 0 the defect can capture an electron from the conduction-band bottom, which frees 1.32 eV. The atoms then move, by 8.3 amu^½ Å in mass-weighted distance, and give 0.27 eV to phonons, so the emission peaks at 1.05 eV. By the forces that set off that motion, the phonons' mean energy is 23 meV, and so the Huang–Rhys factor is 12. That makes the band 0.18 eV wide at half its height in the cold, and 0.28 eV at 300 K. The two states' parabolas cross 1.0 eV up, which is the classical barrier to capture without light. Any error in DD-RSH-CAM's gap passes into these energies.", "These further numbers aren't settled. A state at a charge of +1 isn't counted, since a carrier is held only weakly or loosely, and a distortion that wasn't calculated might trap it. If it is counted, then by DD-RSH-CAM's own states, at +1, 0 and −1, (+1/0) lies 0.17 eV above the valence-band top. The energy of so spread a hole depends on the cell. At its one k-point, the perfect crystal's highest filled level lies 0.19 eV below the valence-band top, and the hole gains up to 0.19 eV by exchange with itself."]}, "run_times": ["HSE06 single point, with a search for lower states, in our DFT code, 2 runs (64 atoms): 99 to 121 s each on 8 vCPUs (AMD EPYC, Intel Xeon).", "HSE06 relaxation, with a search for lower states, in our DFT code, 5 runs (64 atoms): 130 to 506 s each on 8 vCPUs (AMD EPYC, Intel Xeon).", "HSE06 band edges of the host in our DFT code (16 atoms): 17 s on 16 vCPUs (AMD EPYC).", "HSE06 relaxation of the host's own cell in our DFT code (16 atoms): 30 s on 8 vCPUs (AMD EPYC).", "HSE06 band edges of the host in our DFT code (16 atoms): 30 s on 8 vCPUs (AMD EPYC).", "DD-RSH-CAM single point, with a search for lower states, in our DFT code, 2 runs (64 atoms): 166 to 247 s each on 8 vCPUs (AMD EPYC, Intel Xeon).", "DD-RSH-CAM relaxation, with a search for lower states, in our DFT code, 5 runs (64 atoms): 114 to 1,023 s each on 8 vCPUs (AMD EPYC).", "DD-RSH-CAM band edges of the host in our DFT code (16 atoms): 21 s on 16 vCPUs (AMD EPYC).", "DD-RSH-CAM relaxation of the host's own cell in our DFT code (16 atoms): 45 s on 8 vCPUs (AMD EPYC).", "HSE06 single point of a reference in our DFT code, 2 runs (1 atoms): 11 to 14 s each on 8 vCPUs (AMD EPYC, Intel Xeon).", "r²SCAN single point, with a search for lower states, in our DFT code, 3 runs (64 atoms): 60 to 126 s each on 8 vCPUs (Intel Xeon).", "r²SCAN single point of a reference in our DFT code, 2 runs (1 atoms): 2 s each on 8 vCPUs (AMD EPYC)."]}